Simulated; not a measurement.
{"formula": "Ir3Si5", "space_group": "P2_1/c", "property": "point defect", "of": {"defect": "Al on Si's site", "site": ["Si", "4e", 0.1387, 0.1133, 0.8912]}, "method": {"name": "DD-RSH-CAM supercell at one k-point, with the atoms held where r²SCAN left them after a search in PBEsol, and corrected for its size", "program": "VASP 6.6.1, with our DFT code for the band gap and the permittivities, and pydefect 0.10.1 for the correction", "known_error": "Four deep acceptors' levels were 0.4 to 1.2 eV deeper than measured."}, "notes": ["This method can miss carriers that trap themselves on low-spin Co in its oxides, so it may miss one on Ir here, and a shallow level may in truth be deep.", "Only the nearest neighbours are listed, so longer bonds may be left out.", "A shallow level's depth isn't the hybrid's own, since the model takes its mass and permittivity from the study in r²SCAN.", "The remaining notes are on the crystal's structure and ground state.", "In an intermetallic compound, boride, carbide or silicide of a transition metal, the gap in r²SCAN can be too wide as well as too narrow."], "caution": "Some of these results are doubtful; see the notes after them.", "values": {"host_band_gap_eV": 1.31, "stable_charges": [0, -1], "transition_levels": [{"charges": "0/-1", "above_valence_band_eV": 0.01, "below_conduction_band_eV": 1.3, "kind": "shallow acceptor"}]}, "structure": {"cell": {"a": 6.427, "b": 14.223, "c": 11.563, "beta": 116.51}, "sites": [["Ir", "4e", 0.0491, 0.2475, 0.2557], ["Ir", "4e", 0.0801, 0.5432, 0.2725], ["Ir", "4e", 0.2332, 0.6642, 0.9941], ["Ir", "4e", 0.236, 0.6662, 0.6329], ["Ir", "4e", 0.4283, 0.0983, 0.1111], ["Ir", "4e", 0.4324, 0.0933, 0.6033], ["Si", "4e", 0.0482, 0.1495, 0.0912], ["Si", "4e", 0.0732, 0.1573, 0.4316], ["Si", "4e", 0.1339, 0.1094, 0.6716], ["Si", "4e", 0.1387, 0.1133, 0.8912], ["Si", "4e", 0.2569, 0.5105, 0.924], ["Si", "4e", 0.2587, 0.5123, 0.7052], ["Si", "4e", 0.328, 0.5566, 0.165], ["Si", "4e", 0.3507, 0.5627, 0.5086], ["Si", "4e", 0.3827, 0.7482, 0.8562], ["Si", "4e", 0.4473, 0.2197, 0.3066]], "relaxed_in": "r²SCAN", "starting_structure": "a calculated one from the Materials Project"}, "ground_state": {"method": "r²SCAN", "program": "our DFT code", "energy_above_hull_meV_per_atom": 0, "magnetic_order": "none"}, "notes_on_the_results": {"notes": ["Charges from +1 to −1 were calculated, in a supercell of 128 atoms whose images lie 11.6 Å apart. There, at one mean-value k-point, away from Γ, VASP relaxed eight defect structures with PBEsol, and then, with r²SCAN, the best at each charge that the defect held. A relaxation stops, often at its first step in the second functional, once it is predicted to gain under 4 meV more in the first or 8 meV in the second, and that gain is counted. One that runs out of steps may have up to 50 meV left. The size correction (after Kumagai and Oba) uses a static permittivity of 29 to 33 by axis. Of three sites it is on the one that is lowest at a charge of −1, by 0.07 and 0.12 eV in PBEsol. Its other charges were started only there, and on another site its levels may differ. Of the ten sites that Si has, only three were calculated.", "VASP then ran DD-RSH-CAM on two of the defect's structures and on the perfect cell, with the atoms held. Those are the states that were stable in r²SCAN or might become so, and the hybrid hasn't tested any other charge. The valence-band top is the perfect cell's highest level, moved by r²SCAN's step from its k-point to the true top, and the gap of 1.3 eV is DD-RSH-CAM's by our DFT code. These values leave out spin–orbit coupling, which narrows the ground state's gap by 0.06 eV. DD-RSH-CAM's share of exact exchange falls from 100% at short range to 6% at long range, which is the inverse of the crystal's electronic permittivity, and is half way between at 0.3 Å. Where a band edge is made of d levels whose shell isn't full, DD-RSH-CAM's gap can be far too wide: by 1 to 3 eV in the monoxides from MnO to NiO (Liu et al., 2020, J. Phys.: Condens. Matter 32, 015502). In our tests it is 0.7 eV too wide in TiO₂, whose shell is empty, and in LiCoO₂, whose cobalt has no moment, it is 6.5 eV where HSE06 gives 4.2.", "As the Fermi level rises through the gap, the defect's charge goes from 0 to −1. (0/−1) is shallow: no deeper state of its hole was found, and a hydrogen-like model with a calculated band mass of 0.96 free-electron masses binds it by roughly 0.013 eV. No positive state was found to be stable in the gap.", "Counting from the valence-band top, the study from r²SCAN's energies, in HSE06's gap of 1.5 eV, has (0/−1) shallow, about 0.013 eV from the valence-band top by a hydrogen-like model.", "At a charge of −1, it has 4 Ir at 2.44 to 2.63 Å and 5 Si at 2.53 to 2.97 Å, where Si had 4 Ir at 2.40 to 2.55 Å and 5 Si at 2.53 to 3.04 Å.", "In DD-RSH-CAM some of the charge is in a band at a charge of 0, so that state is left out.", "These further numbers aren't settled. A state at a charge of 0 isn't counted, since some of the charge is in a band. If it is counted, then by DD-RSH-CAM's own states, at 0 and −1, (0/−1) lies 0.07 eV above the valence-band top. The energy of so spread a hole depends on the cell. At its one k-point, the perfect crystal's highest filled level lies 0.09 eV below the valence-band top, and the hole gains up to 0.09 eV by exchange with itself."]}, "run_times": {"this_property": ["Our DFT code, r²SCAN DFPT permittivity and Born charges with their ground state (64 atoms, 36 k-points, further k-points of its own for the field's response): 6.7 min on 16 vCPUs (AMD EPYC).", "Our DFT code, RPA@r²SCAN dielectric matrix at one q-point with its ground state (64 atoms, 2 k-points, 3,946 empty bands, 100 eV screening cutoff): 11 min on 16 vCPUs (AMD EPYC).", "Our DFT code, DD-RSH-CAM single point (64 atoms, 6 k-points): 4.6 min on 32 vCPUs (AMD EPYC).", "Our DFT code, DD-RSH-CAM's screened stand-in single point with band energies (64 atoms, 6 k-points, bands at 3 k-points): 6.0 min on 32 vCPUs (AMD EPYC).", "Our DFT code, r²SCAN single point (64 atoms, 12 k-points): 14 s on 16 vCPUs (AMD EPYC).", "Our DFT code, HSE06 single point with band energies (64 atoms, 6 k-points, bands at 3 k-points): 5.0 min on 32 vCPUs (AMD EPYC).", "Our DFT code, r²SCAN single point with band energies (64 atoms, 24 k-points, bands at 4 k-points): 25 s on 16 vCPUs (AMD EPYC).", "Our DFT code, r²SCAN DFPT Γ-point phonons, permittivity and Born charges with their ground state (64 atoms, 36 k-points, further k-points of its own for the field's response): 37 min on 16 vCPUs (AMD EPYC).", "pydefect, finite-size charge corrections, 8 runs: 2 to 3 s each on 4 vCPUs, summing to 18 s.", "Its runs, timed or not, include those on the perfect crystal, and the semilocal search for the defect's structures."]}}